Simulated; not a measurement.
{"step": "Ru(acac)2(CO)2* → Ru(acac)2(CO)* + CO*", "covered_by": "B*, 38 in the cell, or 23.9 a nm²", "abbreviations": {"acac": "acetylacetonate, C5H7O2"}, "face": "Ru(0001)", "about": "Part of a network of reactions for the thermal atomic layer deposition of Ru on itself. The slab was cut from the crystal at rev-vdW-DF2's lattice (a = 2.711, c = 4.276 Å), and is 6.4 Å thick, with its lowest 50% of atoms held. In rev-vdW-DF2's tests of this slab with Cl, CO and an adatom, a finer k-mesh than the energies' moved an energy of adsorption by up to 0.01 eV (0.5%), a wider cell (where the site was the same) by 0.01 eV (0.6%), and more held layers by 0.07 eV (3.3%), where the percentages are of those energies' mean size.", "method": "Plane-wave PAW DFT in our DFT code. rev-vdW-DF2 made the structures and vibrations, from starts that learned potentials proposed, and r²SCAN+rVV10, optB88-vdW and RPBE are single points on those structures. optB88-vdW is close kin to rev-vdW-DF2, so their agreement shows little. RPBE has no dispersion, so it binds large fragments too weakly, to the slab and to each other. A star marks what is adsorbed. Energies are electronic, with no zero-point energy unless they say so. PET-MAD ran with D3 dispersion. The slab is Ru100, with its lowest 50 atoms held, in a cell of 1.59 nm² by 30 Å, with a dipole correction. Its k-mesh is 2×2 shifted for structures and 3×3 shifted for energies, which are extrapolated from a Gaussian smearing of 0.2 eV. Each energy had a search for lower electronic states. rev-vdW-DF2's also tested for a magnet, and the other methods have spin only where it found one. In a bond or a structure the slab's atoms are marked (s) and the layer's (l), and z is from the slab's highest atom under the layer alone. Atoms count as bonded within 1.22 times the sum of their covalent radii plus 0.1 Å, and hollows of different stacking aren't told apart. Wavenumbers are with the slab held still, so by the reduced mass the stretch of a bond to one of its atoms is too low, by up to about half where that atom is much the lighter. The layer is held still too, so the stretch of a heavy atom's bond to one of its light atoms can be several times too low. The layer serves as the surface. Its atoms stay near their places in the lowest arrangement found in which all touch the slab, and none of the slab's moves by over about 1.8 Å. Each energy is taken against that layer alone. Whatever the equation names is added to the whole layer. Whether such a layer would form, or last at a process's temperature, isn't tested here. Each reactant and product is at its lowest found, in a cell of its own with the whole layer. But Ru(acac)2(CO)2* was sought by landing the free molecule, so a lower form may lie behind a barrier. A path may pass through such a form, and the values still count from the given one.", "the_layer_alone_in_rev-vdW-DF2": {"copies_by_their_bonds": {"B to 2 Ru": 17, "B to 3 Ru": 17, "B to 1 Ru": 4}, "contacts_of_bonding_length_between_copies": {"B–B": 65}}, "search": "The learned potential PET-MAD began 18 scans and 40 guesses with the bonds half made, and refined the lowest. DFT tried 1 of its lowest paths, and a lower one may exist. Moves between sites are taken to be faster than the step.", "known_errors": ["Against 15 barriers of small molecules on Ru, Rh, Ir and NiAl, derived from measurements (three are those of functionals that match molecular beams, one of them RPBE), the mean absolute error was 0.41 eV (46% of the mean size) in rev-vdW-DF2, 0.50 (55%) in r²SCAN+rVV10, 0.35 (39%) in optB88-vdW and 0.16 (18%) in RPBE. On average rev-vdW-DF2 put the 7 from the gas 0.56 eV (77%) too low, the 5 splittings on the surface 0.29 eV (31%) too low and the 3 recombinations 0.28 eV (22%) too high. In rev-vdW-DF2, 29 differences between them of over 0.2 eV (0.87 on average) were 58% off, and 86% had the right sign. So rev-vdW-DF2 missed our pass mark (0.2 eV and 25%, with differences under 50% off and 85% right in sign). RPBE met it. Trends between faces are barely tested. No measured case had a halogen, a precursor or a large ligand, or was on Mo or a silicide.", "In all 26 whole reactions that were checked against tabulated enthalpies (of metal halides, carbonyls and RuO₄), all four methods put the way from the gaseous precursor to the film too far uphill, by a mean 1.6 to 1.9 eV a molecule (47% to 57% of the mean size). Their spread doesn't show this error, and how it's shared among the steps is unknown.", "That check is of clean faces. Among spectators only two values were checked, water's binding among O on Ru and CO's barrier to burning among O on Rh (with 0.44 of a layer, against the measured 0.5), and the mean absolute error was 0.18 eV (20% of the mean size) in rev-vdW-DF2, 0.33 (37%) in r²SCAN+rVV10, 0.18 (21%) in optB88-vdW and 0.27 (30%) in RPBE. These are too few for a pass.", "A lower arrangement may exist. A fragment that is no step's reactant has seldom had such a start.", "Of 161 random states and tops on covered faces, a search twice as long from another seed found one lower by over 0.1 eV for 29 (18%), by 1.12 eV at most, and only a higher one for 25. It found one for 1 of the 2 that had none.", "In 14 random cases with no spin in the narrower cells, VASP's r²SCAN+rVV10 gave the saddles' heights over their two ends within 0.008 eV of this program's on average (1.0% of their mean size), and 0.04 eV at worst."], "outcome": "The top is a saddle that was converged on DFT's forces, with a negative curvature along its mode. DFT relaxations from its two sides gave the structures before and after it. Those could stop at 0.05 eV/Å, so either may be a shelf and no true minimum.", "top_above_the_reactants_eV": {"covered": {"rev-vdW-DF2": 1.1, "r²SCAN+rVV10": 1.13, "optB88-vdW": 1.12, "RPBE": 1.13, "range": "0.03 eV, 3% of their mean size (0.03 eV without RPBE)"}, "clean": {"rev-vdW-DF2": 0.1, "r²SCAN+rVV10": 0.24, "optB88-vdW": 0.02, "RPBE": 0.04}}, "top_above_the_free_molecule_eV": {"covered": {"rev-vdW-DF2": -0.86, "r²SCAN+rVV10": -0.95, "optB88-vdW": -0.98, "RPBE": 1.26, "range": "2.24 eV, 221% of their mean size (0.12 eV without RPBE)", "signs": "differ, but only by RPBE's"}, "clean": {"rev-vdW-DF2": -2.78, "r²SCAN+rVV10": -3.46, "optB88-vdW": -2.74, "RPBE": 0.56}}, "rise_of_the_top_from_the_clean_face_eV": {"rev-vdW-DF2": 1.92, "r²SCAN+rVV10": 2.51, "optB88-vdW": 1.76, "RPBE": 0.7, "range": "1.81 eV, 105% of their mean size (0.75 eV without RPBE)", "signs": "agree"}, "rates": {"about": "By transition-state theory, at kT/h over the highest in free energy of the top and the two sides, with no tunnelling, diffusion or count of equivalent paths. Where two fragments meet, a constant is per site, and is to be multiplied by both coverages. The adsorbate's atoms vibrate harmonically on a rigid slab, with imaginary modes and those under 50 cm⁻¹ raised to that, which understates the entropy of what is loosely bound. They leave out the layer's own vibrations and the entropy of its arrangements. The products apart have no energy here, so no rise to them is counted.", "°C": [200, 300, 400], "forward": {"rev-vdW-DF2_zero_point_change_to_the_top_eV": -0.03, "rev-vdW-DF2_prefactor_over_the_top_at_300_°C_per_s": "8.9e+12", "log10_rate_constant_per_s": {"rev-vdW-DF2": [1.4, 3.5, 4.9], "r²SCAN+rVV10": [1.1, 3.2, 4.7], "optB88-vdW": [1.2, 3.3, 4.8], "RPBE": [1.1, 3.2, 4.7], "range": [0.3, 0.3, 0.2], "range_without_RPBE": [0.3, 0.3, 0.2]}}, "from_the_gas": {"about": "Of an ideal gas that is trapped at every collision, and then either leaves or takes this step, on 15 sites a nm².", "collisions_per_site_and_s_at_10_Pa": [4300.0, 3900.0, 3600.0], "log10_chance_per_collision": {"rev-vdW-DF2": [-0.1, -1.1, -2.0], "r²SCAN+rVV10": [0.0, -0.4, -1.4], "optB88-vdW": [0.0, -0.3, -1.2], "RPBE": [-22.1, -19.6, -17.9], "range": [22.1, 19.3, 16.7], "range_without_RPBE": [0.1, 0.8, 0.8]}}}, "in_rev-vdW-DF2": {"apart": {"Ru(acac)2(CO)2*": "O to 1 B (×2); C to 1 B"}, "along_the_path": {"before": {"eV_against_the_top_on_the_structures_mesh": -0.08, "parting_Ru1–C30_Å": 2.35, "bonded": "Ru to 1 B; O to 1 B; C to 1 B"}, "top": {"eV_against_the_top_on_the_structures_mesh": 0.0, "parting_Ru1–C30_Å": 2.84, "bonded": "Ru to 1 B; O to 1 B; C to 2 B"}, "after": {"eV_against_the_top_on_the_structures_mesh": -0.13, "parting_Ru1–C30_Å": 3.1, "bonded": "Ru to 2 B; O to 1 B; C to 2 B"}}, "at_the_top": {"bonds_to_the_slab_Å": {"Ru1–B(l)": [2.53], "O15–B(l)": [1.49], "C30–B(l)": [1.55, 1.81]}, "own_bonds_Å": {"C2–C6": 1.5, "Ru1–O7": 2.06, "C6–O7": 1.26, "C6–C8": 1.45, "C8–C10": 1.35, "C10–C11": 1.48, "Ru1–O15": 2.18, "C10–O15": 1.38, "C16–C20": 1.5, "Ru1–O21": 2.04, "C20–O21": 1.28, "C20–C22": 1.41, "C22–C24": 1.4, "C24–C25": 1.51, "Ru1–O29": 2.03, "C24–O29": 1.29, "C30–O31": 1.18, "Ru1–C32": 1.82, "C32–O33": 1.16}, "bader_charge_e": -0.92, "bader_charges_e": {"Ru1": 1.21, "C2": 0.01, "C6": 0.84, "O7": -1.07, "C8": -0.0, "C10": 0.52, "C11": 0.03, "O15": -1.29, "C16": 0.01, "C20": 0.75, "O21": -1.07, "C22": -0.05, "C24": 0.72, "C25": 0.02, "O29": -1.06, "C30": 0.26, "O31": -1.06, "C32": 0.96, "O33": -1.11}, "work_function_eV": {"the_layer_alone": 5.3, "with_it": 4.08}, "wavenumbers_cm-1": "16 31 38 46 51 60 75 84 86 89 90 102 123 126 152 158 167 177 197 201 213 219 233 247 261 265 283 310 343 380 422 430 449 456 477 510 520 528 537 557 584 590 617 650 656 673 678 775 813 892 920 925 941 982 995 1000 1008 1011 1012 1014 1017 1146 1192 1218 1255 1324 1343 1344 1350 1352 1390 1401 1402 1411 1416 1418 1420 1423 1447 1509 1523 1534 1621 1791 1966 2927 2935 2946 2956 2980 2991 3006 3011 3048 3048 3054 3058 3094 3111", "structure_Å": "Ru1 0.00 0.00 4.35; C2 -3.91 -1.83 5.01; H3 -3.47 -2.82 4.87; H4 -4.75 -1.69 4.31; H5 -4.32 -1.74 6.03; C6 -2.88 -0.76 4.79; O7 -1.70 -1.15 4.60; C8 -3.31 0.62 4.87; H9 -4.30 0.79 5.31; C10 -2.62 1.70 4.44; C11 -3.04 3.12 4.62; H12 -3.02 3.65 3.66; H13 -2.30 3.62 5.28; H14 -4.04 3.20 5.06; O15 -1.42 1.56 3.80; C16 3.13 2.97 4.67; H17 3.55 3.46 5.55; H18 2.84 3.74 3.94; H19 3.90 2.35 4.19; C20 1.93 2.12 5.02; O21 1.53 1.33 4.10; C22 1.36 2.28 6.30; H23 1.83 3.01 6.95; C24 0.24 1.62 6.81; C25 -0.29 1.97 8.17; H26 0.32 2.73 8.67; H27 -1.33 2.34 8.08; H28 -0.33 1.06 8.79; O29 -0.43 0.71 6.20; C30 0.05 -2.48 2.97; O31 -0.04 -3.22 3.89; C32 1.26 -1.14 5.02; O33 2.12 -1.75 5.51; B(l) 0.52 -1.22 2.20; B(l) -1.43 1.43 2.32; B(l) -0.17 -3.01 1.25"}}, "notes": ["Ru(acac)2(CO)2* is taken as it lands from the gas, with no full bond from its Ru to the slab. A form with one may be much lower, and may be the one in which it lands on another face.", "In RPBE the reactant lies above the free molecule at this structure, so barriers and rates from that state mean little there."], "doubts": ["Some of these results are doubtful; see the notes after them."], "notes_on_the_results": {"doubts": ["Ru(acac)2(CO)2* moves an atom of the slab or the layer by 0.83 Å, so it doesn't simply lie on the face as that was cut.", "On a rigid slab the saddle has no imaginary mode, so its lowest one is left out of the rates.", "The top moves an atom of the slab or the layer by 0.91 Å, so it doesn't simply lie on the face as that was cut."]}, "run_times": ["a search for a fragment's layers with the learned potential PET-MAD (138 atoms): 4,874 s on 16 vCPUs (Intel Xeon).", "anneals by molecular dynamics, and relaxations with a learned potential, and not DFT (138 atoms): 39 s on one shared H100.", "relaxations with a learned potential, and not DFT (138 atoms): 2 s on one shared H100.", "rev-vdW-DF2 relaxation of a slab in our DFT code, 5 runs (138 atoms): 167 to 483 s each on 16 vCPUs (AMD EPYC, Intel Xeon).", "rev-vdW-DF2 single point on a slab in our DFT code, with a search for lower electronic states, 2 runs (138 atoms): 164 to 929 s each on 16 vCPUs (AMD EPYC, Intel Xeon).", "a search for a fragment's poses with the learned potential PET-MAD (171 atoms): 2,871 s on 16 vCPUs (AMD EPYC).", "a search for a step's saddles with the learned potential PET-MAD (171 atoms): 3,816 s on 16 vCPUs (AMD EPYC).", "rev-vdW-DF2 search for a saddle and its ends in our DFT code, with the learned potential PET-MAD choosing the steps (171 atoms): 1,476 s on 16 vCPUs (AMD EPYC).", "a run of our DFT code that needed more memory, 2 runs (138 to 171 atoms): 374 to 743 s each on 16 vCPUs (AMD EPYC, Intel Xeon).", "rev-vdW-DF2 single point on a slab in our DFT code, with a search for lower electronic states, 2 runs (138 to 171 atoms): 650 to 705 s each on 32 vCPUs (AMD EPYC, Intel Xeon).", "r²SCAN+rVV10 single point on a slab in our DFT code, with a search for lower electronic states, 2 runs (138 to 171 atoms): 961 to 970 s each on 16 vCPUs (Intel Xeon).", "optB88-vdW single point on a slab in our DFT code, with a search for lower electronic states, 2 runs (138 to 171 atoms): 218 to 268 s each on 16 vCPUs (AMD EPYC, Intel Xeon).", "RPBE single point on a slab in our DFT code, with a search for lower electronic states, 2 runs (138 to 171 atoms): 103 to 512 s each on 16 vCPUs (AMD EPYC, Intel Xeon).", "rev-vdW-DF2 force constants of an adsorbate by finite differences in our DFT code, 6 runs (171 atoms): 1,594 to 6,382 s each on 16 vCPUs (AMD EPYC, Intel Xeon)."]}